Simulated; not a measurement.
{"formula": "CuInO2", "space_group": "R-3m", "property": "point defect", "of": {"defect": "interstitial In"}, "method": {"name": "HSE06 supercell at one k-point, with the atoms held where r²SCAN left them after a search in PBEsol, and corrected for its size", "program": "VASP 6.6.1, with our DFT code for the band gap and the permittivities, and pydefect 0.10.1 for the correction", "known_error": "This sort of defect wasn't checked systematically, but donors' levels deeper than 0.1 eV were 0.3 eV from measured ones on average, and anion vacancies' 0.5 eV."}, "notes": ["Charges from +3 to +1 were calculated, in a supercell of 64 atoms whose images lie 9.6 Å apart. There, at one mean-value k-point, away from Γ, VASP relaxed seven defect structures with PBEsol, and then, with r²SCAN, the best at each charge that the defect held. A relaxation stops, often at its first step in the second functional, once it is predicted to gain under 4 meV more in the first or 8 meV in the second, and that gain is counted. One that runs out of steps may have up to 50 meV left. The size correction (after Kumagai and Oba) uses a static permittivity of 6.7 to 9.0 by axis.", "Each charge's spin was chosen in PBEsol, at a k-point that splits degenerate levels, so a higher one may be the true one. Only its likeliest places were calculated, so a lower one may have been missed. Only the nearest neighbours are listed, so longer bonds may be left out.", "The remaining notes are on the crystal's structure and ground state.", "r²SCAN binds monovalent Cu in oxides too weakly against divalent Cu and the metal, by about 0.1 eV for each Cu atom in our test against measurement. So it makes Cu₂O unstable against CuO and Cu, though the real one is stable.", "r²SCAN puts Cu's and Ag's filled d levels too high, so such a compound's gap is typically 0.8 to 1.5 eV too narrow, and can close."], "caution": "Some of these results are doubtful; see the notes after them.", "structure": {"cell": {"a": 3.307, "c": 17.318}, "sites": [["Cu", "3a", 0, 0, 0], ["In", "3b", 0, 0, 0.5], ["O", "6c", 0, 0, 0.1056]], "relaxed_in": "r²SCAN", "starting_structure": "a measured one from the Crystallography Open Database"}, "values": {"host_band_gap_eV": 1.69, "stable_charges": [2, 1, 0], "further_charges_may_be_stable": true, "transition_levels": [{"charges": "+2/+1", "above_valence_band_eV": 0.33, "below_conduction_band_eV": 1.36}, {"charges": "+1/0", "above_valence_band_eV": null, "below_conduction_band_eV": null}]}, "ground_state": {"method": "r²SCAN", "program": "our DFT code", "energy_above_hull_meV_per_atom": 21, "magnetic_order": "none"}, "notes_on_the_results": {"notes": ["VASP then ran HSE06 on three of the defect's structures and on the perfect cell, with the atoms held. Those are the states that were stable in r²SCAN or might become so, and the hybrid hasn't tested any other charge. The valence-band top is the perfect cell's highest level, moved by r²SCAN's step from its k-point to the true top, and the gap of 1.7 eV is HSE06's by our DFT code.", "As the Fermi level rises through the gap, the defect's charge goes from +2 to +1, then 0. (+2/+1) lies 0.33 eV above the valence-band top and 1.36 eV below the conduction-band bottom. (+1/0) isn't settled: at a charge of 0, its electron might trap itself in so polar a crystal, and no distortion that would trap it was calculated. It isn't known whether the defect can turn negative.", "Counting from the valence-band top, the study from r²SCAN's energies, in the same gap, has (+2/+1) at 0.46 eV; (+1/0) not settled.", "At a charge of +2, with one unpaired electron and 65% of the atoms' spin on one In and three Cu, it has 6 O at 2.46 to 2.89 Å and 3 Cu at 2.50 Å. At a charge of +1, it has 3 Cu at 2.57 Å, 6 O at 2.56 to 2.85 Å and 1 In at 3.05 Å."]}, "run_times": {"this_property": ["Our DFT code, r²SCAN single point (4 atoms, 196 k-points): 5 s on 4 vCPUs (AMD EPYC).", "Our DFT code, HSE06 single point with band energies (4 atoms, 256 k-points, bands at 2 k-points): 20 s on 16 vCPUs (AMD EPYC).", "Our DFT code, r²SCAN single point with band energies (4 atoms, 432 k-points, bands at 4 k-points): 5 s on 4 vCPUs (AMD EPYC).", "Our DFT code, r²SCAN DFPT Γ-point phonons, permittivity and Born charges with their ground state (4 atoms, 500 k-points, further k-points of its own for the field's response): 23 s on 16 vCPUs (AMD EPYC).", "pydefect, finite-size charge corrections, 13 runs: 2 to 3 s each on 4 vCPUs (AMD EPYC), summing to 29 s.", "Its runs, timed or not, include those on the perfect crystal, and the semilocal search for the defect's structures."]}}